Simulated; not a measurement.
{"formula": "BaInNbO5", "space_group": "C2/c", "property": "surface energy and band edges", "of": {"face": "(1 0 0)", "termination": "O, with O at 0.80 Å and BaInNbO at 1.42 Å beneath it as cut"}, "method": {"name": "r²SCAN on a slab, with HSE06 for the band edges that are marked so", "program": "dft", "known_error": "In our tests on ten faces, ionisation energies were on average 0.4 eV off in HSE06 and 0.8 in r²SCAN, and up to 1.1 and 1.7 too low (MgO), and seven faces' affinities 0.3 and 0.4 eV off on average, and up to 0.9 and 1.2; the surface energy is untested."}, "notes": ["The band edges are the crystal's own, and leave out the face's states in the gap.", "The cut breaks 5.3 Ba–O (2.70 Å) and 5.3 Nb–O (1.99 Å) bonds per nm², for the two new faces together.", "The slab is bare and stoichiometric. A learned potential (PET-OMat) chose its cut and starting positions, from which r²SCAN relaxed it, with its middle held. A reconstruction may have been missed.", "The remaining notes are on the crystal's structure and ground state.", "In a wide-gap oxide of Ti, V, Nb, Ta, Mo or W, the gap in r²SCAN is typically 0 to 15% below the measured edge of absorption, by our tests."], "caution": "Some of these results are doubtful; see the notes after them.", "values": {"surface_energy_J_per_m2": 0.72, "ionisation_energy_eV": 6.22, "electron_affinity_eV": 3.16, "ionisation_energy_hse06_eV": 6.92, "electron_affinity_hse06_eV": 2.85, "gap_at_face_eV": 2.55, "filled_surface_states_above_valence_top_eV": 0.51, "tensile_surface_stress_averaged_over_directions_N_per_m": 0.9, "outer_atoms_move_out_from_slab_middle_A": {"O": -0.51}}, "structure": {"cell": {"a": 7.225, "b": 9.796, "c": 7.72, "beta": 113.23}, "sites": [["Ba", "4e", 0, 0.3269, 0.25], ["In", "4e", 0, 0.6913, 0.25], ["Nb", "4a", 0, 0, 0], ["O", "4e", 0, 0.0469, 0.25], ["O", "8f", 0.0943, 0.1912, 0.5829], ["O", "8f", 0.2146, 0.4414, 0.9186]], "relaxed_in": "r²SCAN", "starting_structure": "a guess, made by putting other elements into a known structure and scaling its cell", "slab": {"atoms": 96, "thickness_A": 19.9, "surface_cell": {"a": 7.72, "b": 9.8, "gamma": 90.0}}}, "ground_state": {"method": "r²SCAN", "program": "dft", "energy_above_hull_meV_per_atom": 108, "magnetic_order": "none"}, "notes_on_the_results": {"notes": ["The surface energy isn't converged with thickness: a thinner slab gives 0.8 J/m².", "The surface stress isn't converged with thickness: a thinner slab gives 1.1 N/m."]}, "run_times": {"this_property": ["The learned potential PET-OMat, first guess at the structure, which DFT may not use (16 atoms): 17 s on 4 vCPUs (AMD EPYC).", "The learned potential PET-OMat, screening and relaxations of candidate slabs, 3 runs (at most 128 atoms): from 90 s (1 face) to 14 min (14 faces) on 16 vCPUs (AMD EPYC), summing to 17 min.", "r²SCAN relaxation in a fixed cell, 5 runs (cell with vacuum): from 19 s (32 atoms, 9 k-points, 8 steps) to 2.0 min (96 atoms, 6 k-points, 8 steps) on 16 vCPUs, summing to 4.0 min.", "r²SCAN single point, 7 runs: from 8 s (32 atoms, 36 k-points) to 33 s (64 atoms, 4 k-points, cell with vacuum) on 16 vCPUs, summing to 2.4 min.", "r²SCAN single point, 3 runs: from 14 s (16 atoms, 60 k-points) to 40 s (32 atoms, 4 k-points, cell with vacuum) on 4 vCPUs (Intel Xeon), summing to 70 s.", "r²SCAN single point with band energies, 2 runs (cell with vacuum): 21 s (48 atoms, 12 k-points, bands at 20 k-points) and 2.1 min (96 atoms, 9 k-points, bands at 14 k-points) on 16 vCPUs.", "r²SCAN single point with band energies, 2 runs (16 atoms, bands at 1 k-point): 7 s (3×3×3 k-mesh) and 7 s (30 k-points) on 4 vCPUs (Intel Xeon).", "HSE06 single point with band energies (16 atoms, 3×3×3 k-mesh, bands at 2 k-points): 20 s on 16 vCPUs (AMD EPYC).", "HSE06 single point, 2 runs (4 k-points, cell with vacuum): 53 s (32 atoms) and 60 s (64 atoms) on 16 vCPUs.", "Together these used 7.6 vCPU-hours.", "These runs were for 3 cuts of its faces together."]}}